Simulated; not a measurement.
{"formula": "GeB3", "space_group": "Imma", "property": "surface energy and band edges", "of": {"face": "(0 1 1)", "termination": "2 B, with GeB3 at 0.21 Å beneath it as cut"}, "method": {"name": "r²SCAN on a slab, with HSE06 for the band edges that are marked so", "program": "dft", "known_error": "In our tests on ten faces, ionisation energies were on average 0.4 eV off in HSE06 and 0.8 in r²SCAN, and up to 1.1 and 1.7 too low (MgO), and seven faces' affinities 0.3 and 0.4 eV off on average, and up to 0.9 and 1.2; the surface energy is untested."}, "notes": ["The band edges given are the crystal's own.", "Broken Ge–B and B–B bonds may be left dangling, and a face that rebonds can have a far lower energy and other band edges.", "The surface stress is rough: in our test on one face of a metal, it went from 0.8 to 1.9 N/m with the mesh and the thickness.", "The cut breaks 16.6 B–B (1.74 to 1.95 Å) and 3.3 Ge–B (2.02 Å) bonds per nm², for the two new faces together.", "The slab is bare and stoichiometric. A learned potential (PET-OMat) chose its cut and starting positions, from which r²SCAN relaxed it, with its middle held. A reconstruction may have been missed.", "The remaining notes are on the crystal's structure and ground state.", "The gap in r²SCAN is typically 20 to 30% too narrow, by our tests."], "caution": "Some of these results are doubtful; see the notes after them.", "values": {"surface_energy_J_per_m2": 2.54, "ionisation_energy_eV": 6.17, "electron_affinity_eV": 4.3, "ionisation_energy_hse06_eV": 6.44, "electron_affinity_hse06_eV": 4.09, "work_function_eV": 5.49, "gap_at_face_eV": 0.0, "tensile_surface_stress_averaged_over_directions_N_per_m": 0.0, "outer_atoms_move_out_from_slab_middle_A": {"B": -0.07}}, "structure": {"cell": {"a": 8.471, "b": 12.801, "c": 6.273}, "sites": [["Ge", "8h", 0, 0.1521, 0.0037], ["Ge", "8i", 0.2262, 0.25, 0.5595], ["B", "8h", 0, 0.0673, 0.7254], ["B", "8h", 0, 0.072, 0.2803], ["B", "16j", 0.1086, 0.1099, 0.5031], ["B", "16j", 0.1749, 0.0015, 0.3449]], "relaxed_in": "r²SCAN", "starting_structure": "a guess, made by putting other elements into another crystal's structure, and relaxing or resizing it with learned potentials", "slab": {"atoms": 96, "thickness_A": 16.9, "surface_cell": {"a": 8.29, "b": 8.29, "gamma": 118.6}}}, "ground_state": {"method": "r²SCAN", "program": "dft", "energy_above_hull_meV_per_atom": 0, "magnetic_order": "none"}, "notes_on_the_results": {"notes": ["The face has states of its own at the Fermi level. Moments or a larger reconstruction could open a gap and lower the energy.", "HSE06 was run on a mesh that is coarse for a slab with no gap, so its band edges are less sure.", "The surface stress isn't converged with thickness: a thinner slab gives -0.3 N/m."]}, "run_times": {"this_property": ["The learned potential PET-OMat, first guess at the structure, which DFT may not use (32 atoms): 9 s on 4 vCPUs (AMD EPYC).", "The learned potential PET-OMat, screening and relaxations of candidate slabs, 4 runs: from 2.5 min (at most 128 atoms, 1 face) to 12 min (at most 128 atoms, 13 faces) on 16 vCPUs, summing to 26 min.", "r²SCAN single point, 12 runs: from 12 s (64 atoms, 12 k-points, cell with vacuum) to 80 s (96 atoms, 63 k-points, cell with vacuum) on 16 vCPUs (AMD EPYC), summing to 8.2 min.", "r²SCAN single point, 3 runs: from 18 s (32 atoms, 48 k-points) to 21 s (32 atoms, 4×4×4 k-mesh) on 4 vCPUs (AMD EPYC), summing to 59 s.", "r²SCAN relaxation in a fixed cell, 8 runs (cell with vacuum): from 17 s (64 atoms, 4 k-points, 8 steps) to 62 s (96 atoms, 25 k-points, 7 steps) on 16 vCPUs (AMD EPYC), summing to 4.5 min.", "r²SCAN single point with band energies, 2 runs (96 atoms, cell with vacuum): 54 s (16 k-points, bands at 13 k-points) and 83 s (63 k-points, bands at 16 k-points) on 16 vCPUs (AMD EPYC).", "r²SCAN single point with band energies, 2 runs (32 atoms, bands at 1 k-point): 14 s (32 k-points) and 15 s (36 k-points) on 4 vCPUs (AMD EPYC).", "HSE06 single point with band energies (32 atoms, 36 k-points, bands at 5 k-points): 34 s on 16 vCPUs (AMD EPYC).", "HSE06 single point, 3 runs (64 atoms, cell with vacuum): from 37 s (4 k-points) to 2.1 min (12 k-points) on 16 vCPUs (AMD EPYC), summing to 4.7 min.", "Together these used 12 vCPU-hours.", "These runs were for 4 cuts of its faces together."]}}